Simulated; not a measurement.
{"formula": "Ta2Ru5ZnB2", "space_group": "P4/mbm", "property": "relaxed structure and formation energy", "method": {"name": "r²SCAN", "program": "dft", "known_error": "On alloys and other crystals with few anions or none in our tests, it missed measured formation enthalpies by 0.05 eV per atom and volumes by 1.5% on average. Its competing phases and elements may have used any of our builds. Put on one zero, their energies agreed within 0.13 meV per atom in nine of ten, but about one magnetic run in fifty ended in another state."}, "notes": ["A learned potential took the relaxation's first steps, and DFT finished it. No distortion of lower symmetry was looked for, except any that an order of spins or orbitals brings, so the crystal may be unstable against one.", "The values with spin–orbit coupling rest on a further run, with no atom moved. All the others leave it out.", "The hull is built from a list of measured and predicted phases of these elements, in the same method. Most of those were relaxed by a learned potential and then loosely by DFT, which in a few left the potential's cell as it was.", "In our tests the cohesive energies of 22 transition metals missed by 0.4 eV per atom on average, and a compound carries its elements' errors in proportion.", "The states at the Fermi level are averaged over about 0.1 eV.", "A label such as Ru1 counts that element's sites, in the structure's order.", "Our list of phases has no other structure of this formula, so none was compared."], "values": {"formation_energy_eV_per_atom": -0.496, "energy_above_hull_meV_per_atom": 0, "cohesive_energy_eV_per_atom": 6.62, "band_gap_eV": 0.0, "states_at_fermi_level_per_eV_per_atom": 0.46, "unenhanced_sommerfeld_coefficient_mJ_per_K2_per_mol_of_atoms": 1.08, "density_g_per_cm3": 12.48, "volume_Å3_per_atom": 12.7, "magnetic_order": "none", "formation_energy_with_spin_orbit_eV_per_atom": -0.497, "band_gap_with_spin_orbit_eV": 0.0, "states_at_fermi_level_with_spin_orbit_per_eV_per_atom": 0.47, "dimensions_of_bonding": 3, "is_polar": false, "nearest_neighbours_Å": {"Ru–B": 2.16, "Ru–Zn": 2.57, "Ta–B": 2.57}, "neighbours": {"Ta": "3 B (1 at 2.57 and 2 at 2.82 Å), 10 Ru (2 at 2.75, 4 at 2.78 and 4 at 2.91 Å) and 2 Ta at 3.00 Å", "Ru1": "4 B at 2.22 Å, 6 Ru (4 at 2.70 and 2 at 3.00 Å) and 4 Ta at 2.75 Å", "Ru2": "2 B at 2.16 Å (88° apart), 2 Zn at 2.57 Å, 6 Ru at 2.70 to 3.00 Å and 4 Ta (2 at 2.78 and 2 at 2.91 Å)", "Zn": "8 Ru at 2.57 Å [cube]", "B": "6 Ru (4 at 2.16 and 2 at 2.22 Å) and 3 Ta (1 at 2.57 and 2 at 2.82 Å)"}, "shortest_distances_of_other_pairs_Å": {"Zn–Zn": 3.0, "Ta–Zn": 3.39}, "lowest_mixture_of_other_formulas": [{"formula": "Ta3Ru5B2", "space_group": "P4/mbm", "share_of_atoms": 0.667, "formation_energy_eV_per_atom": -0.583, "structure_is_from": "the Materials Project"}, {"formula": "RuB", "space_group": "P-6m2", "share_of_atoms": 0.133, "formation_energy_eV_per_atom": -0.356, "structure_is_by_analogy": true}, {"formula": "RuZn3", "space_group": "I4/mmm", "share_of_atoms": 0.133, "formation_energy_eV_per_atom": -0.175, "structure_is_from": "the Materials Project"}, {"formula": "Ru", "share_of_atoms": 0.067}], "energy_above_that_mixture_meV_per_atom": -36}, "structure": {"cell": {"a": 9.196, "c": 3.004}, "sites": [["Ta", "4g", 0.1768, 0.6768, 0], ["Ru", "2c", 0, 0.5, 0.5], ["Ru", "8j", 0.0714, 0.2149, 0.5], ["Zn", "2a", 0, 0, 0], ["B", "4g", 0.3741, 0.8741, 0]], "relaxed_in": "r²SCAN", "before_relaxation": {"source": "a calculated one from the Alexandria database", "space_group": "P4/mbm", "cell": {"a": 9.273, "c": 3.028}, "sites": [["Ta", "4g", 0.1769, 0.6769, 0], ["Ru", "2c", 0, 0.5, 0.5], ["Ru", "8j", 0.0708, 0.2158, 0.5], ["Zn", "2a", 0, 0, 0], ["B", "4g", 0.374, 0.874, 0]]}}, "notes_on_the_results": {"notes": ["The formation energy is relative to bcc Ta, hcp Ru, hcp Zn and α-rhombohedral B.", "The relaxed crystal is itself among the listed phases, one from Alexandria.", "No lower state came from starting with parallel or opposed spins."]}, "run_times": {"relaxation_and_ground_state": ["The learned potential PET-MAD, first guess at the structure, which DFT may not use (20 atoms): 14 s on 4 vCPUs (AMD EPYC).", "r²SCAN single point, 6 runs (20 atoms): from 15 s (126 k-points, light settings) to 57 s (126 k-points, spin-polarised, light settings) on 4 vCPUs, summing to 2.9 min.", "r²SCAN single point, 6 runs: from 6 s (20 atoms, 126 k-points, spin-polarised, light settings) to 80 s (40 atoms, 72 k-points, spin-polarised, light settings) on 16 vCPUs, summing to 2.4 min.", "r²SCAN relaxation, 2 runs (20 atoms): 11 s (352 k-points, 4 steps) and 19 s (144 k-points, 5 steps) on 16 vCPUs.", "r²SCAN single point with band energies (20 atoms, 162 k-points, bands at 114 k-points): 10 s on 16 vCPUs (AMD EPYC).", "r²SCAN single point with density of states (20 atoms, 108 k-points, 864-point k-mesh for the density of states): 11 s on 16 vCPUs (AMD EPYC).", "r²SCAN+SOC single point with density of states (20 atoms, 108 k-points, 864-point k-mesh for the density of states): 29 s on 16 vCPUs (AMD EPYC).", "Together these used 71 vCPU-minutes."]}}